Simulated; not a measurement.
{"formula": "V2IrAl", "space_group": "F-43m", "property": "magnetic ground state among collinear orders", "method": {"name": "r²SCAN", "program": "dft", "known_error": "On metals of V to Ni other than oxides and halides in our tests, it told rightly whether a magnet has a net moment or is an antiferromagnet in 82 of 96, made strong magnets' net moments 14% too large on average, and gave moments to 13 of 22 that have no magnetic order. Its competing phases and elements may have used any of our builds. Put on one zero, their energies agreed within 0.13 meV per atom in nine of ten, but about one magnetic run in fifty ended in another state."}, "notes": ["The moments are spins alone, and a site's is that within a sphere whose radius is about 0.4 of its atom's shortest bond.", "A label such as V1 counts that element's sites, in the structure's order.", "The values with spin–orbit coupling rest on a further run, with no atom moved and the spins started along c. All the others leave it out.", "Moments that are too large can reverse the polarisation's sign, as they do in iron.", "In our tests r²SCAN made most magnetic metals' net moments too large, a few by over half. A weak moment can be several times too large, and even a large one may not be real.", "r²SCAN's large moments on V made several metals' volumes over 5% too large in our tests."], "caution": "Some of these results are doubtful; see the notes after them.", "structure": {"cell": {"a": 6.044}, "sites": [["V", "4a", 0, 0, 0], ["V", "4c", 0.25, 0.25, 0.25], ["Ir", "4b", 0.5, 0.5, 0.5], ["Al", "4d", 0.75, 0.75, 0.75]], "relaxed_in": "r²SCAN", "starting_structure": "a calculated one from the Open Quantum Materials Database"}, "values": {"magnetic_order": "ferrimagnetic", "kind_of_order_is_decided_in_this_method": true, "net_moment_μB_per_formula_unit": 1.99, "magnetisation_T": 0.42, "site_moments_μB": {"V1": 1.98, "V2": -0.6, "Ir": 0.22, "Al": 0.03}, "spin_polarisation_at_fermi_level_percent": -94, "with_spin_orbit": {"sizes_of_spin_moments_μB": {"V": {"from": 0.61, "to": 1.96}, "Ir": 0.22}, "net_spin_moment_μB_per_formula_unit": 1.97}, "without_it_on_the_same_k_points": {"sizes_of_spin_moments_μB": {"V": {"from": 0.6, "to": 1.98}, "Ir": 0.23}, "net_spin_moment_μB_per_formula_unit": 1.99}, "list_of_orders": [{"order": "parallel spins on V1 with V2 opposed", "energy_meV_per_magnetic_atom": 0}, {"order": "spins opposed in half of the V1–V1 pairs at 4.27 Å and none at 6.04 Å", "energy_meV_per_magnetic_atom": 52}, {"order": "spins opposed in half of the V1–V1 pairs at 4.27 Å and all at 6.04 Å", "energy_meV_per_magnetic_atom": 59}, {"order": "spins opposed in half of the V1–V1 pairs at 4.27 Å and 2/3 at 6.04 Å", "energy_meV_per_magnetic_atom": 67}]}, "ground_state": {"method": "r²SCAN", "program": "dft", "energy_above_hull_meV_per_atom": 22}, "notes_on_the_results": {"notes": ["By their coarse meshes of k-points, the list's energies can be several meV off.", "The polarisation is averaged over about 0.1 eV, and is negative since it favours the minority spin.", "Spins are opposed in all of the V1–V2 pairs at 2.62 Å.", "This is the lowest state found from ten collinear starts. The list's distances and energies, per V, are from rougher runs with fewer k-points, on the structure relaxed from parallel spins. With the two compared states relaxed and with the full k-points, the best other state of short period whose large spins aren't parallel (spins opposed in half of the pairs at 4.27 Å and all at 6.04 Å) lies 58 meV per V higher. An order that turns over less often, as with two layers up and two down, or unevenly, as with one spin in four, lies closer to parallel spins, at +52 meV per V in the rougher runs, but isn't counted as the best other state. The list leaves out further states, from +73 up.", "It isn't a half-metal: the majority spin has a gap of 0.19 eV, but the Fermi level lies 0.08 eV below it."]}}